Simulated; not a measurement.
{"formula": "YCo2Si", "space_group": "Cmcm", "property": "magnetic moments under pressure", "method": {"name": "r²SCAN, from cells of slightly less and more volume with the shape and atoms relaxed, at 0 K", "program": "dft", "known_error": "In our tests of r²SCAN on three strongly magnetic metals, the net moment's fall with pressure was within 12% of the measured one in two of them, but three times too small in YFe₂, and in 29 crystals whose d ln m/d ln V was 1 or more, another meta-GGA found no magnetic order in half, and typically differed by a factor of two in the rest."}, "notes": ["The remaining notes are on the crystal's structure and ground state.", "r²SCAN puts the magnetic metals Cr, Fe and Co too low in energy beside many of their compounds, so one that has been made can seem unstable, most of all where that element is among its competing phases.", "r²SCAN can give a metal moments that are too large, or that the real one lacks, and can choose the wrong order."], "caution": "The crystal's structure or ground state is in some doubt; see the notes after the results.", "values": {"log_moment_slope_with_log_volume": 2.66, "hydrostatic_bulk_modulus_GPa": 133}, "structure": {"cell": {"a": 3.9, "b": 16.556, "c": 3.823}, "sites": [["Y", "4c", 0, 0.1019, 0.25], ["Co", "4c", 0, 0.4657, 0.25], ["Co", "4c", 0, 0.7505, 0.25], ["Si", "4c", 0, 0.3222, 0.25]], "relaxed_in": "r²SCAN", "starting_structure": "a calculated one from the Alexandria database"}, "ground_state": {"method": "r²SCAN", "program": "dft", "energy_above_hull_meV_per_atom": 21, "magnetic_order": "antiferromagnetic"}, "notes_on_the_results": {"notes": ["With 2% less and more volume (steps of 0.02 in ln V), and the shape and atoms relaxed, in the same magnetic order, the pressure changes by +2.78 and −2.54 GPa, which is a bulk modulus of 133 GPa. Each 1% of volume changes a by 0.34%, b by 0.38% and c by 0.29%.", "The integral of the spin density's size, which is 0.50 μB per atom, changes by −5.21% when squeezed and by +5.42% when stretched, so d ln m/d ln V is 2.66.", "The remaining notes are on the crystal's structure and ground state.", "Learned potentials relaxed some other structures of this formula and put them higher, and DFT didn't calculate them, so one may still be lower."]}, "run_times": {"this_property": ["r²SCAN relaxation in a fixed cell, 7 runs (16 atoms, 360 k-points, spin-polarised): from 32 s (2 steps) to 86 s (4 steps) on 16 vCPUs, summing to 5.7 min."]}}